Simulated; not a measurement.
{"formula": "IrIn3", "space_group": "P4_2/mnm", "property": "orbital make-up of the electronic states", "method": {"name": "r²SCAN, with Löwdin's projections of the states", "program": "our DFT code", "known_error": "In our tests on 61 crystals, our DFT code and VASP agreed within 0.05 eV on a centre and 1 point on a share nine times in ten, but another choice of orbitals often changes a share by 10 to 60% of itself, and typically moves a centre by 0.1 eV, or by 0.3 for an early metal's d and 0.7 for a metal's p."}, "notes": ["Our DFT code projects the states on free atoms' orbitals, made orthogonal by Löwdin's method, and our own script averages over energy, so counts and shares are approximate.", "A shell's centre is the mean energy of the middle 80% of its filled states, over all its element's atoms, and its marks are the means around their 10% and 90% points. Its count includes its share of the bonds, so a formally empty shell has one too.", "Energies are from the Fermi level, and states are counted down to −12 eV, or −17 for In 5s and In 5p. A shell may have gaps between its marks, so its centre is a mean and needn't be a level. Weight in a distant band can pull a mark far out, and the centre too.", "Densities of states are of both spins, and are converged to about 5%, except beside narrow peaks and in dips. Those at the Fermi level are averaged over about 0.1 eV, so beside a steep edge they take in its tail.", "The rest of the states lies in shells that aren't named, such as most elements' outer s, or in no orbital, as between the atoms. Most metals' empty p shells aren't projected on, so their neighbours' counts and shares take in part of that weight.", "These states are calculated without spin–orbit coupling, which would split In 5p and Ir 5d."], "structure": {"cell": {"a": 7.037, "c": 7.265}, "sites": [["Ir", "4f", 0.158, 0.158, 0], ["In", "4c", 0, 0.5, 0], ["In", "8j", 0.35, 0.35, 0.2574]], "relaxed_in": "r²SCAN", "starting_structure": "a calculated one from the Materials Project"}, "values": {"filled_shells": {"Ir 5d": {"electrons_per_atom": 8.1, "centre_eV": -3.37, "lower_mark_eV": -5.2, "upper_mark_eV": -1.7}, "In 5s": {"electrons_per_atom": 1.1, "centre_eV": -6.23, "lower_mark_eV": -9.3, "upper_mark_eV": -2.9}, "In 5p": {"electrons_per_atom": 1.9, "centre_eV": -4.03, "lower_mark_eV": -8.2, "upper_mark_eV": -1.0}}, "states_at_the_fermi_level_per_eV_per_atom": 0.19, "mean_states_per_eV_per_atom_in_ranges_from_the_fermi_level": {"−1.5 to 0 eV": 0.25, "−0.3 to 0 eV": 0.3, "0 to 0.3 eV": 0.14, "0 to 1.5 eV": 0.46}, "shares_at_the_fermi_level_percent": {"In 5p": 57, "Ir 5d": 29, "In 5s": 11, "the rest": 3}, "states_at_the_fermi_level_per_eV_per_atom_of_its_element": {"Ir 5d": 0.22, "In 5s": 0.027, "In 5p": 0.14}}, "ground_state": {"method": "r²SCAN", "program": "our DFT code", "energy_above_hull_meV_per_atom": 0, "magnetic_order": "none"}, "notes_on_the_results": {"notes": ["Within 1.5 eV of the Fermi level the density of states, per eV and atom and averaged over about 0.1 eV, is highest (0.64) at +0.55 eV. Unaveraged, it is under 0.002, as in a gap or a very light band, from about −1.02 to −0.62 eV."]}, "run_times": {"this_property": ["Our DFT code, r²SCAN single point with density of states (16 atoms, 5×5×5 k-mesh, 900-point k-mesh for the density of states): 18 s on 16 vCPUs (AMD EPYC)."]}}